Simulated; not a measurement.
{"formula": "La2Pd5Zn", "space_group": "I4mm", "property": "electric field gradients and quadrupole couplings", "method": {"name": "r²SCAN", "program": "our DFT code", "known_error": "In our tests on 74 crystals, 83 quadrupole couplings of various elements lay typically 10% from the measured ones, and within 25% four times in five, though small ones can be far off."}, "notes": ["The gradients are for atoms at rest. Vzz is the tensor's principal value of largest size. A coupling is the size of eQVzz/h, for the isotope's tabulated quadrupole moment Q (Stone, IAEA, INDC(NDS)-0833, 2021). A site's number counts its element's sites in the structure's order."], "caution": "Some of these results are doubtful; see the notes after them.", "values": {"sites": {"La": {"Vzz_1e21_V_per_m2": 6.84, "asymmetry": 0.64, "Vzz_axis": "at right angles to c", "isotope": "139La", "quadrupole_coupling_size_MHz": 34.1, "highest_NQR_line_MHz": 6.99}, "Pd1": {"Vzz_1e21_V_per_m2": -7.27, "asymmetry": 0.0, "isotope": "105Pd", "quadrupole_coupling_size_MHz": 116, "highest_NQR_line_MHz": 34.8}, "Pd2": {"Vzz_1e21_V_per_m2": -12.2, "asymmetry": 0.32, "isotope": "105Pd", "quadrupole_coupling_size_MHz": 195, "highest_NQR_line_MHz": 57.3}, "Zn": {"Vzz_1e21_V_per_m2": 6.89, "asymmetry": 0.0, "isotope": "67Zn", "quadrupole_coupling_size_MHz": 20.3, "highest_NQR_line_MHz": 6.1}}}, "structure": {"cell": {"a": 6.228, "c": 8.319}, "sites": [["La", "4b", 0, 0.5, 0], ["Pd", "2a", 0, 0, 0.0109], ["Pd", "8c", 0.2217, 0.2217, 0.2562], ["Zn", "2a", 0, 0, 0.706]], "relaxed_in": "r²SCAN", "starting_structure": "a calculated one from the Alexandria database"}, "ground_state": {"method": "r²SCAN", "program": "our DFT code", "energy_above_hull_meV_per_atom": 100, "magnetic_order": "none"}, "notes_on_the_results": {"notes": ["The gradient at Pd1 and Pd2 is what is left of large parts that cancel. In our repeats of gradients over 0.3 × 10²¹ V/m² that passed our other checks, our DFT code's and VASP's sizes differed by over a quarter at 3 of 36 sites of Pd and 12 of 55 of Pt.", "At Pd1, Pd2 and Zn, a coarser mesh of k-points may change the gradient by up to a quarter, or by 0.04 × 10²¹ V/m² where it is small."]}, "run_times": {"this_property": ["Our DFT code, r²SCAN single point with electric field gradients (8 atoms, 14×14×14 k-mesh): 24 s on 16 vCPUs (AMD EPYC).", "Our DFT code, r²SCAN single point with electric field gradients (8 atoms, 1,152 k-points): 65 s on 4 vCPUs (Intel Xeon).", "Together these used 11 vCPU-minutes."]}}